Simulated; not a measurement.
{"material": "amorphous SiO₂/largely crystalline HfO₂ with an oxide layer of 75% Ta and 25% Ba", "family": "dipole layers between amorphous silica and largely crystalline hafnia", "design": {"dopant": "Ta", "codopant": "Ba", "share": 25}, "added_cations_1e14_per_cm2": {"Ba": 1.81, "Ta": 5.44}, "method": "Learned potentials made this structure. NEP89 quenched the two films, and PET-MAD relaxed them, and then, with every mass set to 25 u, melted the middle of the stack at 5000 K, held it at 3200 K for 4.5 ps, cooled it to 1400 K in 9 ps and then to 100 K, and relaxed it. r²SCAN at 500 eV (PAW, Γ point, dipole correction) then relaxed it for up to 12 steps, towards 0.12 eV/Å. Atoms tagged 0 stayed where the potentials put them, and those tagged 2 moved as one body. The undoped stacks' and crystalline oxides' values were calculated beforehand in the DFT code, with the same PAW files. A threshold shift is the vacuum step of a blank, which is the same stack with a layer of HfO₂, less this stack's.", "check_against_measurements": "This method missed its check: for six elements, differences between mean shifts were 0.32 V off, where 0.25 was allowed and predicting no change gives 0.44. That supports a large change's direction, and not its size. The other quantities are unchecked. No measured shift was compared for Ba.", "limits": "There is no silicon channel, gate metal or fixed charge, and the layer was put at the interface by hand. The potentials have no explicit long-range electrostatics. PET-MAD's energies favour large dipoles more than r²SCAN's do, so it probably exaggerates differences between layers. The slab's free faces can set its gap. The melt's height is fixed by an assumed volume for each oxide, which the added thickness mostly repeats.", "note": "This is one small glass. Its step scatters from glass to glass by 0.6 to 1.2 V, depending on the layer, so only the mean of many is a prediction. A state's shares are as the DFT code divides it among the atoms, and another division would give other shares.", "zero_of_the_shifts": "The blank only adds HfO₂ to HfO₂, which should shift nothing, yet its vacuum step lies 0.26 ± 0.05 V from that of the stack with no layer, for an unknown cause. So the zero of these shifts is unsure by about that much, and those from the blank were mostly more negative than the measured ones.", "threshold_shift_of_all_cells_V": {"mean": -0.51, "standard_error": 0.082, "cells": 127, "mean_from_the_stack_with_no_layer": -0.246}, "r2SCAN": {"vacuum_step_hafnia_less_silica_eV": 1.526, "slab_gap_eV": 2.156, "highest_filled_state_shares": {"O": 0.94, "Si": 0.0, "Hf": 0.06, "Ba": 0.0, "Ta": 0.0}, "lowest_empty_state_shares": {"O": 0.6, "Si": 0.4, "Hf": 0.0, "Ba": 0.0, "Ta": 0.0}, "threshold_shift_V": -2.756, "largest_force_left_eV_per_angstrom": 0.21, "dopants": {"Ba": {"effective_coordination_number": 5.1, "oxygen_bond_angstrom": 2.736, "share_of_its_oxygens_on_Si": 0.27, "share_of_its_oxygens_on_Hf": 0.55}, "Ta": {"effective_coordination_number": 4.99, "oxygen_bond_angstrom": 1.952, "share_of_its_oxygens_on_Si": 0.19, "share_of_its_oxygens_on_Hf": 0.62}}, "Si_O_Si_bridges": 43, "oxygens_on_one_Si": 8, "O_O_bonds": 0}, "structure_from_the_learned_potentials": {"cell_angstrom": [10.5, 10.5, 30.0], "elements": "O Si O O Si Si O O O O O Si O Si O Si O O Si O O O O Si Si O Si O Si O Si O O O Si Si O O Si O O O Si O Si O Si Si Si O O O Si Si O O O Si O O O O O O O Si O O O O O O O O O Hf Hf O O O O O O O O Hf O O O O O O O Hf O O O O O O Hf Hf O O O O Hf O Hf Hf O O O Hf Hf O O O O Hf O O O Hf O Hf O O O Hf Hf Hf O Hf O Hf O Hf Hf Hf Hf O O Hf O O O O O Ba Ta O O O Ta O O O O Ta Ta O O O O Ta Ba Ta O", "tags": "1000001100100110001011011011110010101011100100010011000011100010000010102122111222221221122212122111122111111221111212211121222222222211112211111111111111111111111111111", "positions_angstrom": [[8.351, 9.44, 9.734], [5.124, 1.172, 6.338], [5.323, 3.706, 8.676], [8.865, 1.651, 6.041], [7.66, 2.62, 6.559], [10.136, 1.412, 7.011], [0.563, 2.064, 17.029], [3.974, 0.464, 10.397], [8.237, 4.099, 6.307], [4.528, 6.225, 8.682], [0.069, 8.314, 12.338], [8.641, 9.618, 8.167], [7.549, 8.554, 5.316], [5.35, 0.645, 11.213], [8.724, 7.513, 15.725], [0.167, 6.698, 8.702], [8.772, 8.165, 7.465], [3.753, 8.69, 9.143], [2.905, 10.028, 9.608], [9.89, 0.076, 7.889], [9.152, 4.143, 10.076], [5.103, 1.217, 12.672], [0.75, 8.021, 7.905], [9.59, 7.275, 11.646], [0.968, 9.722, 12.214], [2.434, 0.303, 8.201], [7.211, 8.715, 10.645], [8.05, 7.798, 11.674], [2.469, 4.892, 11.323], [3.321, 4.359, 10.089], [5.025, 7.752, 8.726], [9.002, 6.321, 5.497], [6.212, 1.768, 10.357], [10.246, 2.674, 8.039], [9.154, 1.508, 12.01], [6.013, 2.256, 8.872], [10.321, 0.425, 12.186], [3.163, 4.462, 7.278], [9.168, 2.757, 9.284], [6.447, 2.924, 14.781], [6.227, 9.786, 11.32], [3.552, 1.296, 5.957], [1.809, 5.321, 6.976], [1.746, 9.829, 13.563], [9.44, 5.14, 6.525], [1.423, 5.681, 8.529], [2.34, 0.419, 6.592], [9.931, 4.345, 11.553], [8.935, 7.883, 5.857], [7.305, 10.165, 7.443], [1.712, 9.726, 10.683], [9.661, 3.027, 12.402], [4.047, 4.688, 8.67], [1.264, 8.144, 6.356], [5.156, 1.198, 7.975], [0.493, 4.634, 6.256], [6.261, 7.766, 9.755], [7.553, 1.24, 17.957], [9.013, 1.573, 10.31], [9.471, 5.82, 8.003], [0.996, 1.225, 6.186], [10.416, 8.448, 5.453], [9.551, 5.744, 12.24], [2.024, 6.709, 6.11], [6.22, 2.295, 5.847], [6.49, 9.203, 6.395], [7.465, 2.416, 8.164], [5.609, 8.139, 7.25], [10.202, 7.069, 10.155], [2.268, 9.375, 6.069], [1.005, 4.313, 11.139], [5.518, 10.246, 5.66], [4.421, 5.028, 24.634], [2.427, 3.14, 19.09], [6.905, 10.277, 22.867], [8.38, 3.278, 24.253], [4.227, 6.751, 20.527], [0.339, 8.409, 20.936], [0.308, 10.257, 19.018], [1.655, 3.274, 22.868], [4.423, 8.526, 24.631], [6.902, 3.278, 22.871], [9.628, 3.286, 22.666], [4.423, 1.527, 24.631], [10.35, 3.743, 18.885], [5.79, 5.028, 23.161], [4.381, 10.279, 22.674], [7.909, 0.019, 19.0], [3.037, 4.973, 20.772], [1.656, 6.774, 22.87], [1.981, 1.522, 24.681], [9.675, 1.529, 24.62], [8.3, 1.59, 20.982], [0.542, 5.025, 23.153], [0.308, 1.636, 20.876], [7.235, 8.528, 24.682], [1.98, 5.022, 24.683], [10.477, 5.118, 16.732], [3.012, 8.696, 20.594], [3.357, 1.572, 17.284], [6.903, 8.553, 19.228], [0.545, 8.523, 23.15], [4.377, 6.78, 22.675], [0.258, 5.044, 21.06], [5.591, 8.478, 21.019], [3.691, 3.772, 15.395], [3.953, 3.038, 20.61], [8.293, 8.613, 20.751], [1.514, 8.438, 19.173], [0.546, 1.524, 23.15], [7.236, 1.526, 24.681], [2.774, 6.811, 19.075], [4.665, 8.701, 16.097], [4.341, 10.225, 20.629], [1.718, 1.232, 18.656], [1.981, 8.525, 24.681], [8.61, 1.376, 16.711], [6.904, 6.777, 22.871], [1.658, 10.275, 22.865], [6.548, 4.842, 19.086], [2.65, 9.891, 17.953], [5.342, 1.519, 21.088], [9.674, 5.03, 24.627], [9.33, 3.216, 20.602], [9.676, 8.526, 24.622], [8.381, 6.776, 24.254], [4.376, 3.283, 22.676], [9.628, 6.778, 22.666], [7.234, 5.027, 24.684], [3.126, 3.273, 24.26], [8.382, 10.276, 24.251], [5.793, 1.527, 23.159], [9.631, 10.278, 22.666], [3.128, 10.273, 24.257], [5.625, 4.416, 17.007], [1.631, 5.035, 19.318], [5.748, 6.716, 19.047], [9.407, 6.797, 20.562], [3.127, 6.773, 24.26], [5.794, 8.528, 23.159], [9.374, 10.47, 20.562], [0.583, 8.029, 17.042], [2.961, 1.126, 20.288], [6.743, 8.216, 15.53], [7.828, 1.241, 12.809], [7.996, 2.774, 18.567], [2.688, 4.954, 17.446], [7.924, 5.142, 17.367], [6.425, 6.184, 14.948], [10.438, 10.122, 15.592], [3.825, 3.501, 17.162], [4.841, 0.662, 15.291], [2.915, 5.759, 12.491], [8.758, 3.768, 15.456], [7.01, 4.562, 15.7], [5.557, 5.05, 20.995], [0.269, 6.631, 19.047], [7.074, 9.906, 14.539], [5.032, 3.438, 19.02], [9.666, 6.757, 17.19], [4.486, 10.349, 17.08], [8.47, 7.263, 18.679], [5.141, 9.728, 18.827], [6.028, 1.14, 17.456], [8.198, 5.014, 20.323], [9.587, 3.244, 17.146], [3.04, 6.334, 15.321], [6.251, 1.131, 14.197], [7.002, 8.878, 17.252]]}, "structure_after_r2SCAN": {"cell_angstrom": [10.5, 10.5, 30.0], "elements": "O Si O O Si Si O O O O O Si O Si O Si O O Si O O O O Si Si O Si O Si O Si O O O Si Si O O Si O O O Si O Si O Si Si Si O O O Si Si O O O Si O O O O O O O Si O O O O O O O O O Hf Hf O O O O O O O O Hf O O O O O O O Hf O O O O O O Hf Hf O O O O Hf O Hf Hf O O O Hf Hf O O O O Hf O O O Hf O Hf O O O Hf Hf Hf O Hf O Hf O Hf Hf Hf Hf O O Hf O O O O O Ba Ta O O O Ta O O O O Ta Ta O O O O Ta Ba Ta O", "tags": "1000001100100110001011011011110010101011100100010011000011100010000010102122111222221221122212122111122111111221111212211121222222222211112211111111111111111111111111111", "positions_angstrom": [[8.361, 9.43, 9.726], [5.124, 1.172, 6.338], [5.323, 3.706, 8.676], [8.865, 1.651, 6.041], [7.66, 2.62, 6.559], [10.136, 1.412, 7.011], [1.252, 1.927, 16.727], [3.972, 0.485, 10.433], [8.237, 4.099, 6.307], [4.528, 6.225, 8.682], [0.083, 8.343, 12.283], [8.641, 9.618, 8.167], [7.549, 8.554, 5.316], [5.376, 0.656, 11.261], [9.32, 7.334, 15.357], [0.167, 6.698, 8.702], [8.772, 8.165, 7.465], [3.753, 8.69, 9.143], [2.942, 10.044, 9.605], [9.89, 0.076, 7.889], [9.257, 4.151, 10.097], [5.276, 1.242, 12.704], [0.75, 8.021, 7.905], [9.601, 7.274, 11.655], [1.068, 9.678, 12.101], [2.434, 0.303, 8.201], [7.213, 8.701, 10.637], [8.056, 7.777, 11.656], [2.565, 4.867, 11.372], [3.306, 4.336, 10.064], [5.025, 7.752, 8.726], [9.002, 6.321, 5.497], [6.228, 1.749, 10.336], [10.246, 2.674, 8.039], [9.277, 1.445, 12.016], [6.013, 2.256, 8.872], [10.519, 0.453, 12.169], [3.163, 4.462, 7.278], [9.271, 2.756, 9.346], [6.86, 2.723, 14.672], [6.189, 9.755, 11.239], [3.552, 1.296, 5.957], [1.809, 5.321, 6.976], [2.064, 9.698, 13.283], [9.44, 5.14, 6.525], [1.423, 5.681, 8.529], [2.34, 0.419, 6.592], [9.991, 4.337, 11.614], [8.935, 7.883, 5.857], [7.305, 10.165, 7.443], [1.675, 9.683, 10.535], [9.708, 2.988, 12.388], [4.047, 4.688, 8.67], [1.264, 8.144, 6.356], [5.156, 1.198, 7.975], [0.493, 4.634, 6.256], [6.294, 7.747, 9.708], [8.178, 0.987, 17.354], [9.129, 1.534, 10.298], [9.471, 5.82, 8.003], [0.996, 1.225, 6.186], [10.416, 8.448, 5.453], [9.585, 5.748, 12.254], [2.024, 6.709, 6.11], [6.22, 2.295, 5.847], [6.49, 9.203, 6.395], [7.465, 2.416, 8.164], [5.609, 8.139, 7.25], [10.188, 7.055, 10.145], [2.268, 9.375, 6.069], [1.077, 4.345, 11.253], [5.518, 10.246, 5.66], [5.062, 4.842, 24.273], [2.935, 2.96, 18.985], [7.546, 10.09, 22.505], [9.021, 3.091, 23.892], [4.824, 6.6, 20.16], [0.978, 8.172, 20.58], [0.877, 10.028, 18.648], [2.296, 3.087, 22.506], [5.064, 8.339, 24.27], [7.543, 3.092, 22.51], [10.268, 3.099, 22.305], [5.064, 1.34, 24.27], [10.866, 3.563, 18.506], [6.431, 4.842, 22.8], [5.021, 10.093, 22.313], [8.48, -0.138, 18.517], [3.669, 4.859, 20.458], [2.296, 6.587, 22.509], [2.622, 1.335, 24.32], [10.316, 1.343, 24.258], [8.899, 1.46, 20.52], [1.183, 4.838, 22.792], [0.929, 1.442, 20.408], [7.876, 8.342, 24.321], [2.621, 4.835, 24.322], [11.025, 4.904, 16.309], [3.663, 8.509, 20.16], [4.019, 1.389, 17.186], [7.502, 8.378, 18.862], [1.186, 8.337, 22.789], [5.018, 6.593, 22.314], [0.856, 4.846, 20.707], [6.22, 8.317, 20.647], [4.198, 3.481, 15.066], [4.6, 2.887, 20.277], [8.91, 8.478, 20.374], [2.107, 8.214, 18.827], [1.186, 1.337, 22.789], [7.877, 1.34, 24.32], [3.383, 6.607, 18.666], [5.171, 8.336, 15.833], [5.007, 10.072, 20.282], [2.248, 1.108, 18.497], [2.622, 8.339, 24.32], [9.376, 1.1, 16.248], [7.545, 6.59, 22.51], [2.299, 10.088, 22.504], [7.111, 4.664, 18.721], [3.15, 9.64, 17.52], [5.987, 1.346, 20.727], [10.314, 4.843, 24.266], [9.944, 3.09, 20.268], [10.316, 8.339, 24.261], [9.022, 6.589, 23.893], [5.016, 3.096, 22.315], [10.269, 6.592, 22.304], [7.874, 4.84, 24.323], [3.767, 3.086, 23.899], [9.022, 10.089, 23.89], [6.433, 1.34, 22.798], [10.272, 10.091, 22.304], [3.768, 10.087, 23.896], [6.099, 4.411, 16.689], [2.232, 4.863, 19.042], [6.346, 6.554, 18.717], [10.01, 6.632, 20.206], [3.768, 6.587, 23.899], [6.434, 8.341, 22.798], [9.932, 10.32, 20.168], [1.254, 7.696, 16.642], [3.584, 0.899, 19.996], [7.269, 7.926, 15.189], [7.927, 1.081, 12.688], [8.469, 2.564, 17.908], [3.172, 4.627, 17.167], [8.475, 5.064, 17.012], [7.052, 5.936, 14.49], [11.273, 9.976, 15.528], [4.403, 3.284, 16.817], [4.87, 0.319, 14.97], [3.124, 5.737, 12.484], [9.276, 3.569, 15.112], [7.548, 4.384, 15.406], [6.168, 4.809, 20.613], [0.854, 6.411, 18.689], [7.274, 9.649, 14.237], [5.646, 3.196, 18.64], [10.22, 6.54, 16.818], [4.906, 10.016, 16.736], [9.1, 7.124, 18.335], [5.787, 9.674, 18.439], [6.759, 0.758, 16.534], [8.801, 4.824, 19.931], [10.214, 3.034, 16.75], [3.36, 6.266, 15.273], [6.498, 0.911, 14.235], [7.559, 8.568, 16.891]]}, "run_times": ["melt and quench of 2 cells with the learned potential PET-MAD, 64 runs (169 atoms): 2,035 to 5,130 s each on 4 vCPUs (AMD EPYC, Intel Xeon).", "r²SCAN relaxation, 128 runs (169 atoms): 124 to 1,449 s each on 16 vCPUs (AMD EPYC, Intel Xeon).", "HSE06 single point, 4 runs (169 atoms): 440 to 736 s each on 16 vCPUs (AMD EPYC, Intel Xeon)."]}